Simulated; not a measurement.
{"formula": "Ca5Sn2Sb", "space_group": "I4/mcm", "property": "magnetic ground state among collinear orders", "method": {"name": "r²SCAN", "program": "dft", "known_error": "On insulators without a U in our tests, it told rightly whether a magnet has a net moment or is an antiferromagnet in 124 of 135, missed measured ordered moments by 0.4 μB on average, and gave an order to 9 of 22 that really have none. Its competing phases and elements may have used any of our builds. Put on one zero, their energies agreed within 0.13 meV per atom in nine of ten, but about one magnetic run in fifty ended in another state."}, "notes": ["The moments are spins alone, and a site's is that within a sphere whose radius is about 0.4 of its atom's shortest bond.", "A label such as Ca2 counts that element's sites, in the structure's order.", "The values leave out spin–orbit coupling."], "caution": "Some of these results are doubtful; see the notes after them.", "values": {"magnetic_order": "antiferromagnetic", "kind_of_order_is_decided_in_this_method": true, "net_moment_μB_per_formula_unit": 0.0, "site_moments_μB": {"Ca2": [0.05, -0.05], "Sb": [0.03, -0.03]}, "list_of_orders": [{"order": "the ground state's order", "energy_meV_per_magnetic_atom": -5.2}, {"order": "parallel spins", "energy_meV_per_magnetic_atom": 0}, {"order": "no moments", "energy_meV_per_magnetic_atom": 26}]}, "structure": {"cell": {"a": 8.151, "c": 15.023}, "sites": [["Ca", "4c", 0, 0, 0], ["Ca", "16l", 0.168, 0.668, 0.1454], ["Sn", "8h", 0.3731, 0.8731, 0], ["Sb", "4a", 0, 0, 0.25]], "relaxed_in": "r²SCAN", "starting_structure": "a calculated one from the Alexandria database"}, "ground_state": {"method": "r²SCAN", "program": "dft", "energy_above_hull_meV_per_atom": 10}, "notes_on_the_results": {"notes": ["By their coarse meshes of k-points, the list's energies can be several meV off.", "Spins are parallel out to 4.29 Å, and opposed in all of the Ca2–Ca2 pairs at 4.37 Å and in none of the Sb–Sb pairs at 5.76 Å. The spins form (001) layers 1.6 to 4.4 Å apart, three up and three down.", "This is the lowest state found from seven collinear starts. The list's distances and energies, per magnetic atom, are from rougher runs with fewer k-points, on the structure relaxed from parallel spins. With the two compared states relaxed and with the full k-points, this state lies 5.3 meV per magnetic atom below parallel spins. Most of the moment lies outside the spheres of the atoms that count as magnetic, so these energies aren't couplings between those atoms' spins. In the list, the states at 0 and +26 are metals. The atoms that count as magnetic here are 4/5 of the Ca and all of the Sb.", "The ground state's band edges weren't searched for again with spin–orbit coupling, so its gap with that may be too wide.", "In r²SCAN, a gap as narrow as this crystal's is often half the real one, or less."]}}